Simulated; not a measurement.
{"material": "InP/MgS₀.₂₅Se₀.₇₅ on InP(110)", "family": "junctions between semiconductors of different families", "design": {"substrate": "InP", "face": "110", "first": "InP", "second": "MgS0.25Se0.75"}, "junction": "InP/MgS₀.₂₅Se₀.₇₅ on InP(110)", "substrate": "InP", "face": "110", "method": "VASP. Each layer is strained to the substrate's lattice and relaxed in r²SCAN+rVV10. Its band edges are HSE06's, plus the shift that spin–orbit coupling gives the valence edge in r²SCAN. A superlattice of the two, relaxed in r²SCAN, lines them up. An alloy's conduction edge is the centre of its lowest unfolded valley. Its valence edge comes from the centre of its cell's three top levels, split again by the standard three-band formula, with its parents' calculated splitting under this strain and the cell's own strength of spin–orbit coupling.", "check_against_measurements": {"summary": "Against 14 measured junctions between families, the barrier for holes missed by 0.38 eV on average and by up to 0.75. Ten have germanium or its tin alloy as one side, six of them from one laboratory, and all ten steps came out too large in size. Only two join a III–V to a II–VI, and both came out about 0.2 eV too small. The other two, with silicon and copper chloride, came out 0.6 eV too small, and silicon-rich layers were left out of these rules after that was seen. Ten were measured on (001), where the offset depends on the interface's make-up, and all were calculated on (110). Barriers for electrons missed by 0.34 on average, their changes were no better than predicting none, and the gaps weren't scored.", "properties": {"barrier for holes": {"bar": "missed, with values 0.38 eV off on average against a bar of 0.34, though its error in a change is 0.17 where predicting no change has 0.49", "least_change_taken_as_resolved": "0.65 eV"}}, "failed": {"barrier for electrons": "an error in a change of 0.34 eV, against a bar of 0.17 and 0.33 for predicting no change"}}, "limits": "The atoms are at rest and the interfaces abrupt. Each layer is taken as coherent and uniform, whether or not it could be grown so. This method's gaps are mostly too small, by up to about 0.3 eV in cubic III–V compounds, 0.5 in cubic II–VI ones and 0.9 in ZnO, so it can close a narrow gap that is really open. Real interfaces between families mix and dope each other, which is left out. Against the centre of the top levels in cells of 256 atoms, in r²SCAN without spin–orbit coupling, an alloy's valence edge was mostly within 0.04 eV, but up to 0.12 too low in alloys of very unlike anions, whose highest, partly localised level lay up to 0.18 above it. The small cell also mixes the valleys, so the conduction edge can lie 0.3 eV above the cell's lowest level, and is then uncertain by about 0.1.", "definition": "A barrier is the step in energy that a carrier meets in passing from the first layer into the second, as the mean of the superlattice's two interfaces. For electrons it is the second layer's conduction edge less the first's, and for holes the first layer's valence edge less the second's.", "barriers_eV": {"HSE06": {"electrons": 0.771, "holes": 1.527}, "HSE06 with spin–orbit coupling": {"electrons": 0.771, "holes": 1.458}}, "alignment_as_calculated": "of type I, with both carriers in the first layer", "first_layer": {"material": "InP", "cell": "four atoms", "unstrained_a_by_Vegards_law_A": 5.885, "mean_strain_in_plane_percent": 0.0, "strain_along_growth_axis_percent": -0.0, "mean_tensile_stress_in_plane_GPa": -0.0, "mean_bond_lengths_A": {"In–P": 2.548}, "band_gap_eV": {"HSE06": 1.411, "HSE06 with spin–orbit coupling": 1.384}, "HSE06_valleys_above_conduction_edge_eV": {"Γ": [0.0], "L": [0.81, 0.81, 0.81, 0.81], "X": [0.97, 0.97, 0.97], "Δ": [1.04, 1.04, 1.04]}, "r2SCAN_splitting_of_top_two_valence_bands_eV": 0.0, "structure_before_relaxing": {"cell_A": [[4.161, 0.0, 0.0], [0.0, 5.885, 0.0], [0.0, 0.0, 4.161]], "symbols": ["In", "P", "In", "P"], "positions_A": [[0.0, 0.0, 1.04], [0.0, 1.471, 3.121], [2.081, 2.942, 3.121], [2.081, 4.414, 1.04]]}, "structure_after_relaxing": {"cell_A": [[4.161, 0.0, 0.0], [0.0, 5.885, 0.0], [0.0, 0.0, 4.161]], "symbols": ["In", "P", "In", "P"], "positions_A": [[0.0, 0.0, 1.04], [0.0, 1.471, 3.121], [2.081, 2.942, 3.121], [2.081, 4.414, 1.04]]}}, "second_layer": {"material": "MgS0.25Se0.75", "cell": "one special quasirandom structure of 32 atoms", "unstrained_a_by_Vegards_law_A": 5.862, "mean_strain_in_plane_percent": 0.39, "strain_along_growth_axis_percent": -0.46, "mean_tensile_stress_in_plane_GPa": 0.4, "mean_bond_lengths_A": {"Mg–S": 2.473, "Mg–Se": 2.565}, "band_gap_eV": {"HSE06": 3.709, "HSE06 with spin–orbit coupling": 3.614}, "HSE06_valleys_above_conduction_edge_eV": {"Γ": [0.0], "X": [0.61, 0.61, 0.61], "Δ": [0.79, 0.79, 0.79], "L": [1.64, 1.64, 1.68, 1.68]}, "splitting_of_top_two_valence_bands_from_its_parents_under_this_strain_eV": 0.028, "small_cells_own_highest_level_above_the_valence_edge_eV": 0.027, "structure_before_relaxing": {"cell_A": [[8.323, 0.0, 0.0], [0.0, 11.77, 0.0], [0.0, 0.0, 8.271]], "symbols": ["Mg", "S", "Mg", "S", "Mg", "Se", "Mg", "Se", "Mg", "Se", "Mg", "S", "Mg", "Se", "Mg", "S", "Mg", "Se", "Mg", "Se", "Mg", "Se", "Mg", "Se", "Mg", "Se", "Mg", "Se", "Mg", "Se", "Mg", "Se"], "positions_A": [[0.0, 0.0, 1.034], [0.0, 1.471, 3.102], [2.081, 2.942, 3.102], [2.081, 4.414, 1.034], [0.0, 0.0, 5.169], [0.0, 1.471, 7.237], [2.081, 2.942, 7.237], [2.081, 4.414, 5.169], [0.0, 5.885, 1.034], [0.0, 7.356, 3.102], [2.081, 8.828, 3.102], [2.081, 10.299, 1.034], [0.0, 5.885, 5.169], [0.0, 7.356, 7.237], [2.081, 8.828, 7.237], [2.081, 10.299, 5.169], [4.161, 0.0, 1.034], [4.161, 1.471, 3.102], [6.242, 2.942, 3.102], [6.242, 4.414, 1.034], [4.161, 0.0, 5.169], [4.161, 1.471, 7.237], [6.242, 2.942, 7.237], [6.242, 4.414, 5.169], [4.161, 5.885, 1.034], [4.161, 7.356, 3.102], [6.242, 8.828, 3.102], [6.242, 10.299, 1.034], [4.161, 5.885, 5.169], [4.161, 7.356, 7.237], [6.242, 8.828, 7.237], [6.242, 10.299, 5.169]]}, "structure_after_relaxing": {"cell_A": [[8.323, 0.0, 0.0], [0.0, 11.77, 0.0], [0.0, 0.0, 8.252]], "symbols": ["Mg", "S", "Mg", "S", "Mg", "Se", "Mg", "Se", "Mg", "Se", "Mg", "S", "Mg", "Se", "Mg", "S", "Mg", "Se", "Mg", "Se", "Mg", "Se", "Mg", "Se", "Mg", "Se", "Mg", "Se", "Mg", "Se", "Mg", "Se"], "positions_A": [[0.064, -0.018, 1.094], [0.037, 1.45, 3.083], [2.018, 2.94, 3.035], [2.067, 4.406, 1.046], [0.072, 0.021, 5.1], [0.039, 1.448, 7.237], [2.079, 2.996, 7.282], [2.066, 4.401, 5.144], [0.062, 5.851, 1.032], [0.034, 7.392, 3.079], [2.082, 8.939, 3.094], [2.068, 10.312, 1.037], [0.002, 5.91, 5.157], [0.035, 7.39, 7.235], [2.079, 8.945, 7.215], [2.068, 10.325, 5.147], [4.095, -0.066, 1.036], [4.123, 1.463, 3.083], [6.304, 2.831, 3.093], [6.257, 4.393, 1.047], [4.091, -0.036, 5.156], [4.125, 1.456, 7.234], [6.245, 2.889, 7.222], [6.257, 4.387, 5.142], [4.1, 5.814, 1.041], [4.127, 7.379, 3.08], [6.239, 8.822, 3.093], [6.252, 10.328, 1.037], [4.16, 5.872, 5.148], [4.127, 7.372, 7.234], [6.243, 8.826, 7.222], [6.255, 10.341, 5.152]]}}, "superlattice_before_relaxing": {"cell_A": [[8.323, 0.0, 0.0], [0.0, 11.77, 0.0], [0.0, 0.0, 33.15]], "symbols": ["In", "P", "In", "P", "In", "P", "In", "P", "In", "P", "In", "P", "In", "P", "In", "P", "In", "P", "In", "P", "In", "P", "In", "P", "In", "P", "In", "P", "In", "P", "In", "P", "In", "P", "In", "P", "In", "P", "In", "P", "In", "P", "In", "P", "In", "P", "In", "P", "In", "P", "In", "P", "In", "P", "In", "P", "In", "P", "In", "P", "In", "P", "In", "P", "Mg", "S", "Mg", "S", "Mg", "Se", "Mg", "Se", "Mg", "Se", "Mg", "S", "Mg", "Se", "Mg", "S", "Mg", "Se", "Mg", "Se", "Mg", "Se", "Mg", "Se", "Mg", "Se", "Mg", "Se", "Mg", "Se", "Mg", "Se", "Mg", "S", "Mg", "S", "Mg", "Se", "Mg", "Se", "Mg", "Se", "Mg", "S", "Mg", "Se", "Mg", "S", "Mg", "Se", "Mg", "Se", "Mg", "Se", "Mg", "Se", "Mg", "Se", "Mg", "Se", "Mg", "Se", "Mg", "Se"], "positions_A": [[0.0, 0.0, 1.04], [0.0, 1.471, 3.121], [2.081, 2.942, 3.121], [2.081, 4.414, 1.04], [0.0, 0.0, 5.202], [0.0, 1.471, 7.282], [2.081, 2.942, 7.282], [2.081, 4.414, 5.202], [0.0, 0.0, 9.363], [0.0, 1.471, 11.444], [2.081, 2.942, 11.444], [2.081, 4.414, 9.363], [0.0, 0.0, 13.524], [0.0, 1.471, 15.605], [2.081, 2.942, 15.605], [2.081, 4.414, 13.524], [0.0, 5.885, 1.04], [0.0, 7.356, 3.121], [2.081, 8.828, 3.121], [2.081, 10.299, 1.04], [0.0, 5.885, 5.202], [0.0, 7.356, 7.282], [2.081, 8.828, 7.282], [2.081, 10.299, 5.202], [0.0, 5.885, 9.363], [0.0, 7.356, 11.444], [2.081, 8.828, 11.444], [2.081, 10.299, 9.363], [0.0, 5.885, 13.524], [0.0, 7.356, 15.605], [2.081, 8.828, 15.605], [2.081, 10.299, 13.524], [4.161, 0.0, 1.04], [4.161, 1.471, 3.121], [6.242, 2.942, 3.121], [6.242, 4.414, 1.04], [4.161, 0.0, 5.202], [4.161, 1.471, 7.282], [6.242, 2.942, 7.282], [6.242, 4.414, 5.202], [4.161, 0.0, 9.363], [4.161, 1.471, 11.444], [6.242, 2.942, 11.444], [6.242, 4.414, 9.363], [4.161, 0.0, 13.524], [4.161, 1.471, 15.605], [6.242, 2.942, 15.605], [6.242, 4.414, 13.524], [4.161, 5.885, 1.04], [4.161, 7.356, 3.121], [6.242, 8.828, 3.121], [6.242, 10.299, 1.04], [4.161, 5.885, 5.202], [4.161, 7.356, 7.282], [6.242, 8.828, 7.282], [6.242, 10.299, 5.202], [4.161, 5.885, 9.363], [4.161, 7.356, 11.444], [6.242, 8.828, 11.444], [6.242, 10.299, 9.363], [4.161, 5.885, 13.524], [4.161, 7.356, 15.605], [6.242, 8.828, 15.605], [6.242, 10.299, 13.524], [0.064, 11.752, 17.739], [0.037, 1.45, 19.728], [2.018, 2.94, 19.681], [2.067, 4.406, 17.692], [0.072, 0.021, 21.746], [0.039, 1.448, 23.882], [2.079, 2.996, 23.927], [2.066, 4.401, 21.789], [0.062, 5.851, 17.677], [0.034, 7.392, 19.724], [2.082, 8.939, 19.739], [2.068, 10.312, 17.682], [0.002, 5.91, 21.802], [0.035, 7.39, 23.88], [2.079, 8.945, 23.86], [2.068, 10.325, 21.793], [4.095, 11.704, 17.681], [4.123, 1.463, 19.729], [6.304, 2.831, 19.738], [6.257, 4.393, 17.692], [4.091, 11.734, 21.801], [4.125, 1.456, 23.879], [6.245, 2.889, 23.868], [6.257, 4.387, 21.787], [4.1, 5.814, 17.686], [4.127, 7.379, 19.725], [6.239, 8.822, 19.739], [6.252, 10.328, 17.683], [4.16, 5.872, 21.794], [4.127, 7.372, 23.88], [6.243, 8.826, 23.867], [6.255, 10.341, 21.797], [0.064, 11.752, 25.992], [0.037, 1.45, 27.98], [2.018, 2.94, 27.933], [2.067, 4.406, 25.944], [0.072, 0.021, 29.998], [0.039, 1.448, 32.135], [2.079, 2.996, 32.179], [2.066, 4.401, 30.041], [0.062, 5.851, 25.929], [0.034, 7.392, 27.977], [2.082, 8.939, 27.992], [2.068, 10.312, 25.934], [0.002, 5.91, 30.054], [0.035, 7.39, 32.132], [2.079, 8.945, 32.113], [2.068, 10.325, 30.045], [4.095, 11.704, 25.934], [4.123, 1.463, 27.981], [6.304, 2.831, 27.991], [6.257, 4.393, 25.945], [4.091, 11.734, 30.053], [4.125, 1.456, 32.132], [6.245, 2.889, 32.12], [6.257, 4.387, 30.04], [4.1, 5.814, 25.939], [4.127, 7.379, 27.978], [6.239, 8.822, 27.991], [6.252, 10.328, 25.935], [4.16, 5.872, 30.046], [4.127, 7.372, 32.132], [6.243, 8.826, 32.119], [6.255, 10.341, 30.049]]}, "superlattice_after_relaxing": {"cell_A": [[8.323, 0.0, 0.0], [0.0, 11.77, 0.0], [0.0, 0.0, 33.15]], "symbols": ["In", "P", "In", "P", "In", "P", "In", "P", "In", "P", "In", "P", "In", "P", "In", "P", "In", "P", "In", "P", "In", "P", "In", "P", "In", "P", "In", "P", "In", "P", "In", "P", "In", "P", "In", "P", "In", "P", "In", "P", "In", "P", "In", "P", "In", "P", "In", "P", "In", "P", "In", "P", "In", "P", "In", "P", "In", "P", "In", "P", "In", "P", "In", "P", "Mg", "S", "Mg", "S", "Mg", "Se", "Mg", "Se", "Mg", "Se", "Mg", "S", "Mg", "Se", "Mg", "S", "Mg", "Se", "Mg", "Se", "Mg", "Se", "Mg", "Se", "Mg", "Se", "Mg", "Se", "Mg", "Se", "Mg", "Se", "Mg", "S", "Mg", "S", "Mg", "Se", "Mg", "Se", "Mg", "Se", "Mg", "S", "Mg", "Se", "Mg", "S", "Mg", "Se", "Mg", "Se", "Mg", "Se", "Mg", "Se", "Mg", "Se", "Mg", "Se", "Mg", "Se", "Mg", "Se"], "positions_A": [[0.003, -0.05, 1.158], [-0.001, 1.54, 3.136], [2.08, 3.014, 3.12], [2.081, 4.424, 1.008], [0.001, 0.058, 5.217], [0.001, 1.525, 7.302], [2.08, 2.998, 7.3], [2.08, 4.468, 5.218], [0.001, 0.055, 9.385], [-0.002, 1.52, 11.474], [2.08, 2.993, 11.464], [2.08, 4.467, 9.384], [0.002, 0.063, 13.572], [0.014, 1.468, 15.69], [2.078, 2.914, 15.525], [2.081, 4.483, 13.538], [0.001, 5.848, 1.161], [-0.002, 7.422, 3.145], [2.08, 8.893, 3.103], [2.082, 10.297, 0.982], [0.001, 5.942, 5.222], [0.001, 7.413, 7.3], [2.08, 8.886, 7.294], [2.08, 10.351, 5.204], [0.001, 5.939, 9.38], [-0.002, 7.41, 11.46], [2.081, 8.88, 11.468], [2.081, 10.352, 9.384], [0.002, 5.956, 13.554], [0.012, 7.35, 15.675], [2.079, 8.799, 15.556], [2.082, 10.358, 13.553], [4.158, -0.047, 1.175], [4.162, 1.542, 3.147], [6.242, 3.019, 3.113], [6.241, 4.422, 0.994], [4.16, 0.057, 5.221], [4.16, 1.527, 7.301], [6.242, 2.996, 7.296], [6.242, 4.468, 5.214], [4.161, 0.054, 9.38], [4.163, 1.523, 11.461], [6.243, 3.001, 11.461], [6.243, 4.468, 9.377], [4.16, 0.067, 13.554], [4.148, 1.472, 15.666], [6.245, 2.876, 15.516], [6.241, 4.477, 13.544], [4.16, 5.853, 1.152], [4.163, 7.423, 3.142], [6.242, 8.898, 3.125], [6.24, 10.304, 1.014], [4.161, 5.942, 5.22], [4.16, 7.413, 7.301], [6.242, 8.883, 7.298], [6.242, 10.355, 5.218], [4.161, 5.939, 9.382], [4.164, 7.41, 11.465], [6.242, 8.887, 11.458], [6.242, 10.355, 9.378], [4.16, 5.96, 13.563], [4.148, 7.348, 15.693], [6.243, 8.758, 15.519], [6.241, 10.355, 13.544], [0.074, 11.763, 17.717], [0.037, 1.404, 19.742], [2.017, 2.876, 19.669], [2.07, 4.361, 17.692], [0.076, -0.034, 21.741], [0.033, 1.411, 23.863], [2.077, 2.947, 23.906], [2.071, 4.352, 21.769], [0.073, 5.826, 17.66], [0.037, 7.341, 19.73], [2.081, 8.886, 19.754], [2.067, 10.285, 17.712], [0.007, 5.852, 21.798], [0.034, 7.342, 23.871], [2.073, 8.904, 23.85], [2.068, 10.28, 21.791], [4.086, 11.708, 17.642], [4.126, 1.413, 19.73], [6.307, 2.775, 19.743], [6.252, 4.379, 17.731], [4.089, 11.682, 21.794], [4.129, 1.417, 23.864], [6.245, 2.86, 23.855], [6.251, 4.351, 21.774], [4.087, 5.806, 17.675], [4.124, 7.339, 19.734], [6.241, 8.759, 19.731], [6.254, 10.313, 17.697], [4.154, 5.837, 21.794], [4.124, 7.34, 23.871], [6.245, 8.783, 23.856], [6.256, 10.291, 21.781], [0.067, 11.72, 25.967], [0.036, 1.41, 27.952], [2.017, 2.884, 27.888], [2.071, 4.361, 25.914], [0.071, -0.041, 29.948], [0.011, 1.429, 32.064], [2.078, 2.952, 32.138], [2.07, 4.343, 29.989], [0.067, 5.798, 25.915], [0.037, 7.337, 27.964], [2.081, 8.887, 27.949], [2.068, 10.278, 25.911], [0.003, 5.836, 30.03], [0.013, 7.361, 32.089], [2.077, 8.909, 32.04], [2.067, 10.282, 29.978], [4.095, 11.67, 25.918], [4.128, 1.42, 27.968], [6.308, 2.792, 27.958], [6.251, 4.361, 25.926], [4.094, 11.672, 30.026], [4.151, 1.433, 32.091], [6.245, 2.929, 32.132], [6.253, 4.343, 30.0], [4.093, 5.782, 25.921], [4.124, 7.335, 27.961], [6.241, 8.764, 27.962], [6.254, 10.289, 25.919], [4.158, 5.814, 30.014], [4.147, 7.358, 32.07], [6.243, 8.849, 32.13], [6.257, 10.291, 30.01]]}, "run_times": ["r²SCAN+rVV10 relaxation of a strained layer in VASP, 2 runs (4 to 32 atoms): 53 to 2,522 s each on 16 vCPUs (Intel Xeon).", "r²SCAN and HSE06 levels of a strained layer in VASP, 2 runs (4 to 32 atoms): 90 to 1,040 s each on 16 vCPUs (Intel Xeon).", "r²SCAN levels of a strained layer, without and with spin–orbit coupling, in VASP, 2 runs (4 to 32 atoms): 52 to 373 s each on 16 vCPUs (AMD EPYC, Intel Xeon).", "r²SCAN relaxation of the superlattice in VASP (128 atoms): 1,770 s on 60 vCPUs (Intel Xeon)."]}